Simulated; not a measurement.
{"formula": "ScWMoO6", "space_group": "P-31c", "property": "relaxed structure and formation energy", "method": {"name": "r²SCAN+U (U = 3 eV on W and 2.7 eV on Mo)", "program": "dft", "known_error": "On oxides and halides with a U in our tests, it missed measured formation enthalpies by 0.03 eV per atom and volumes by 1% on average. Its competing phases and elements may have used any of our builds. Put on one zero, their energies agreed within 0.13 meV per atom in nine of ten, but about one magnetic run in fifty ended in another state."}, "notes": ["A learned potential took the relaxation's first steps, and DFT finished it. No distortion of lower symmetry was looked for, except any that an order of spins or orbitals brings, so the crystal may be unstable against one.", "The values with spin–orbit coupling rest on a further run, with no atom moved and the spins started along c. All the others leave it out.", "The energies of the metals with a U, and of O₂, F₂ and Cl₂, each have a shift that is fitted to measured formation enthalpies.", "Through its 6 O, Sc shares edges with 3 W, and corners with 6 Mo. Through its 6 O, W shares edges with 3 Sc, and corners with 6 Mo. Through its 6 O, Mo shares corners with 6 Sc and 6 W.", "The formation energy is relative to hcp Sc (ferromagnetic in r²SCAN, unlike the real metal; the moments lower that metal by about 40 meV per Sc atom), W's fitted energy, Mo's fitted energy and O₂'s fitted energy.", "Our list of phases has no other structure of this formula, so none was compared.", "The formation energy isn't corrected for spin–orbit coupling.", "The gap in r²SCAN+U may be too narrow, but a U on Mo or W can also open a gap in a crystal that is really a metal.", "r²SCAN+U can choose the wrong magnetic order, or give one to a crystal that really has none."], "values": {"formation_energy_eV_per_atom": -2.605, "energy_above_hull_meV_per_atom": 51, "band_gap_eV": 2.18, "gap_is_direct": false, "least_direct_gap_eV": 2.29, "density_g_per_cm3": 6.66, "volume_Å3_per_atom": 11.65, "magnetic_order": "antiferromagnetic", "kind_of_order_is_decided_in_this_method": true, "net_moment_μB_per_formula_unit": 0.0, "band_gap_with_spin_orbit_eV": 2.03, "dimensions_of_bonding": 3, "is_polar": false, "nearest_neighbours_Å": {"W–O": 1.92, "Sc–O": 2.1, "Mo–O": 2.15}, "neighbours": {"Sc": "6 O at 2.10 Å [ScO₆ octahedron, angles 79 to 97°]", "W": "6 O at 1.92 Å [WO₆ octahedron, angles 87 to 93°]", "Mo": "6 O at 2.15 Å [MoO₆ octahedron]", "O": "1 W at 1.92 Å, 1 Sc at 2.10 Å and 1 Mo at 2.15 Å"}, "shortest_distances_of_other_pairs_Å": {"Sc–W": 3.01, "Sc–Mo": 3.74, "W–Mo": 3.74}, "lowest_mixture_of_other_formulas": [{"formula": "WMo2O6", "space_group": "P4_2/mnm", "share_of_atoms": 0.5, "formation_energy_eV_per_atom": -2.104, "structure_is_by_analogy": true}, {"formula": "Sc2WO6", "space_group": "P321", "share_of_atoms": 0.5, "formation_energy_eV_per_atom": -3.208, "structure_is_by_analogy": true}], "energy_above_that_mixture_meV_per_atom": 51}, "structure": {"cell": {"a": 5.215, "c": 8.903}, "sites": [["Sc", "2c", "1/3", "2/3", 0.25], ["W", "2d", "2/3", "1/3", 0.25], ["Mo", "2b", 0, 0, 0], ["O", "12i", 0.0261, 0.3575, 0.6319]], "relaxed_in": "r²SCAN+U (U = 3 eV on W and 2.7 eV on Mo)", "before_relaxation": {"source": "a calculated one from the Alexandria database", "space_group": "P-31c", "cell": {"a": 5.286, "c": 9.101}, "sites": [["Sc", "2c", "1/3", "2/3", 0.25], ["W", "2d", "2/3", "1/3", 0.25], ["Mo", "2b", 0, 0, 0], ["O", "12i", 0.0235, 0.3574, 0.6327]]}}, "notes_on_the_results": {"notes": ["The hull is built from a list of measured and predicted phases of these elements, in the same method. Most of those were relaxed by a learned potential and then loosely by DFT, which in a few left the potential's cell as it was. Where a further search of such a phase's structure and magnetic order ended lower and lowers the hull, that result counts.", "Occupations of the d shells' natural orbitals, out of 1 for each spin, with U = 2.7 eV on Mo and 3 eV on W: W, 0.40 × 2, 0.35, 0.33 × 2 in both spins; Mo, majority 0.97 × 2, 0.96, 0.28 × 2 and minority 0.24 × 2, 0.09, 0.08 × 2.", "The band gap is indirect, from L to a point near k = (0.21, −0.08, 0.2). The least direct gap lies at a point near k = (0.31, −0.15, 0.35). Here k is in the reciprocal axes of the conventional cell."]}, "run_times": {"relaxation_and_ground_state": ["The learned potential PET-MAD, first guess at the structure, which DFT may not use (18 atoms): 14 s on 4 vCPUs (AMD EPYC).", "r²SCAN+U single point, 11 runs (18 atoms, spin-polarised): from 12 s (48 k-points, light settings) to 35 s (48 k-points) on 4 vCPUs (AMD EPYC), summing to 3.8 min.", "r²SCAN+U single point, 7 runs (spin-polarised): from 12 s (18 atoms, 245 k-points) to 43 s (72 atoms, 24 k-points, light settings) on 16 vCPUs (AMD EPYC), summing to 2.5 min.", "r²SCAN+U search for the lowest filling of the orbitals (18 atoms, 18 k-points, spin-polarised, light settings): 70 s on 4 vCPUs (AMD EPYC).", "r²SCAN+U relaxation (18 atoms, 144 k-points, spin-polarised, 8 steps): 22 s on 16 vCPUs (AMD EPYC).", "r²SCAN+U single point (18 atoms, 48 k-points, light settings): 9 s on 4 vCPUs (AMD EPYC).", "r²SCAN+U single point (18 atoms, 48 k-points, light settings): 15 s on 16 vCPUs (AMD EPYC).", "r²SCAN+U single point with band energies, 5 runs (18 atoms, 245 k-points, spin-polarised): from 13 s (bands at 52 k-points) to 22 s (bands at 75 k-points) on 16 vCPUs (AMD EPYC), summing to 89 s.", "r²SCAN+U single point with band energies (18 atoms, 48 k-points, bands at 16 k-points, spin-polarised): 20 s on 4 vCPUs (AMD EPYC).", "r²SCAN+U+SOC single point with band energies, 2 runs (18 atoms, 48 k-points): 45 s (bands at 16 k-points) and 4.4 min (with a search for the band edges over many further k-points) on 16 vCPUs (AMD EPYC).", "Together these used 3.0 vCPU-hours."]}}